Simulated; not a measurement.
{"formula": "ZnF2", "space_group": "P4_2/mnm", "property": "point defect", "of": {"defect": "F vacancy"}, "method": {"name": "DD-RSH-CAM supercell at one k-point, with the atoms held where r²SCAN left them after a search in PBEsol, and corrected for its size", "program": "VASP 6.6.1, with our DFT code for the band gap and the permittivities, and pydefect 0.10.1 for the correction", "known_error": "Seven anion vacancies' levels were 0.2 eV from measured ones on average."}, "notes": ["Charges from +1 to −1 were calculated, in a supercell of 78 atoms whose images lie 9.9 Å apart. There, at one mean-value k-point, away from Γ, VASP relaxed seven defect structures with PBEsol, and then, with r²SCAN, the best at each charge that the defect held. A relaxation stops, often at its first step in the second functional, once it is predicted to gain under 4 meV more in the first or 8 meV in the second, and that gain is counted. One that runs out of steps may have up to 50 meV left. The size correction (after Kumagai and Oba) uses a static permittivity of 6.4 to 8.1 by axis.", "In our tests on seven alkali halides, DD-RSH-CAM's gap was within 0.45 eV of the measured one in five, and 0.8 and 1.3 eV too wide in the two fluorides. So this gap may be too wide, and levels may lie nearer one edge or both than is given.", "The remaining notes are on the crystal's structure and ground state.", "The gap of a halide in r²SCAN is typically 25 to 35% too narrow, by our tests."], "values": {"host_band_gap_eV": 10.28, "stable_charges": [1, -1], "transition_levels": [{"charges": "+1/-1", "above_valence_band_eV": 8.14, "below_conduction_band_eV": 2.13}]}, "structure": {"cell": {"a": 4.703, "c": 3.127}, "sites": [["Zn", "2a", 0, 0, 0], ["F", "4f", 0.3032, 0.3032, 0]], "relaxed_in": "r²SCAN", "starting_structure": "a measured one from the Crystallography Open Database"}, "ground_state": {"method": "r²SCAN", "program": "our DFT code", "energy_above_hull_meV_per_atom": 0, "magnetic_order": "none"}, "notes_on_the_results": {"notes": ["VASP then ran DD-RSH-CAM on three of the defect's structures and on the perfect cell, with the atoms held. Those are the states that were stable in r²SCAN or might become so, and the hybrid hasn't tested any other charge. The valence-band top is the perfect cell's highest level, moved by r²SCAN's step from its k-point to the true top, and the gap of 10.3 eV is DD-RSH-CAM's by our DFT code. DD-RSH-CAM's share of exact exchange falls from 100% at short range to 41% at long range, which is the inverse of the crystal's electronic permittivity, and is half way between at 0.3 Å.", "As the Fermi level rises through the gap, the defect's charge goes from +1 to −1. (+1/−1) lies 8.14 eV above the valence-band top and 2.13 eV below the conduction-band bottom. It takes more than one electron at once (negative U), and there the charge 0 lies 0.29 eV higher.", "Counting from the valence-band top, the study from r²SCAN's energies, in HSE06's gap of 6.2 eV, has (+1/−1) at 4.86 eV. That puts (+1/−1) 1.30 eV below HSE06's conduction-band bottom.", "At a charge of +1, its 3 nearest Zn (at first 2.03 Å away) move about 0.2 Å outwards. At a charge of −1, its 3 nearest Zn (at first 2.03 Å away) move by 0.4 to 0.9 Å inwards."]}, "run_times": {"this_property": ["Our DFT code, r²SCAN DFPT permittivity and Born charges with their ground state (6 atoms, 128 k-points, further k-points of its own for the field's response): 12 s on 4 vCPUs (AMD EPYC).", "Our DFT code, RPA@r²SCAN dielectric matrix at one q-point with its ground state (6 atoms, 8 k-points, 621 empty bands, 150 eV screening cutoff): 7 s on 4 vCPUs (AMD EPYC).", "Our DFT code, DD-RSH-CAM single point (6 atoms, 64 k-points): 8 s on 16 vCPUs (AMD EPYC).", "Our DFT code, DD-RSH-CAM's screened stand-in single point with band energies (6 atoms, 64 k-points, bands at 2 k-points): 14 s on 16 vCPUs (AMD EPYC).", "Our DFT code, r²SCAN single point (6 atoms, 128 k-points): 5 s on 4 vCPUs (AMD EPYC).", "Our DFT code, HSE06 single point with band energies (6 atoms, 64 k-points, bands at 2 k-points): 11 s on 16 vCPUs (AMD EPYC).", "Our DFT code, r²SCAN single point with band energies (6 atoms, 250 k-points, bands at 4 k-points): 6 s on 4 vCPUs (AMD EPYC).", "Our DFT code, r²SCAN DFPT Γ-point phonons, permittivity and Born charges with their ground state (6 atoms, 128 k-points, further k-points of its own for the field's response): 23 s on 4 vCPUs (AMD EPYC).", "pydefect, finite-size charge corrections, 8 runs: 2 to 4 s each on 4 vCPUs, summing to 24 s.", "Its runs, timed or not, include those on the perfect crystal, and the semilocal search for the defect's structures."]}}